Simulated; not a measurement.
{"formula": "C6HOF5", "space_group": "P2_1/c", "property": "spin–orbit splittings at the band edges", "method": {"name": "r²SCAN with spin–orbit coupling", "program": "dft", "known_error": "In our tests on 11 semiconductors with no atom heavier than tellurium, r²SCAN's split-off energies were typically 5% under the measured ones (in Carrier and Wei, arXiv:cond-mat/0403409), while its gaps are usually too narrow, and its spin splittings have had only one test against measurement (Sakano et al., arXiv:1205.3005)."}, "notes": ["The bands, and so the gap, were made self-consistent with spin–orbit coupling, with no atom moved.", "The crystal has an inversion, which with time reversal keeps every level twofold, so no band's spins are split.", "Coordinates of k are in the reciprocal axes of the conventional cell.", "The remaining notes are on the crystal's structure and ground state.", "In a crystal of molecules, the gap in r²SCAN+rVV10 was typically 35 to 45% narrower than by G₀W₀ in our tests."], "structure": {"cell": {"a": 12.47, "b": 4.64, "c": 9.961, "beta": 103.83}, "sites": [["C", "4e", 0.1355, 0.0291, 0.4466], ["C", "4e", 0.1733, 0.2159, 0.5563], ["C", "4e", 0.2067, 0.678, 0.917], ["C", "4e", 0.2813, 0.1954, 0.633], ["C", "4e", 0.3148, 0.6948, -0.0057], ["C", "4e", 0.3542, -0.0084, 0.6042], ["H", "4e", 0.4834, 0.143, 0.7334], ["O", "4e", 0.4601, 0.532, 0.1784], ["F", "4e", 0.0327, 0.0493, 0.3705], ["F", "4e", 0.1063, 0.0868, 0.0889], ["F", "4e", 0.1714, 0.6404, 0.3123], ["F", "4e", 0.3173, 0.1217, 0.2382], ["F", "4e", 0.3829, 0.609, 0.4611]], "relaxed_in": "r²SCAN+rVV10", "starting_structure": "a measured one from the Crystallography Open Database"}, "values": {"r²SCAN_gap_without_the_coupling_eV": 3.46, "r²SCAN_gap_with_the_coupling_eV": 3.46, "valence_top_at": "near k = (0, 0.46, 0)", "conduction_bottom_at": "Γ", "valence_spin_splitting_meV": 0, "valence_spin_splitting_coefficient_α_eV_Å": 0, "conduction_spin_splitting_meV": 0, "conduction_spin_splitting_coefficient_α_eV_Å": 0}, "ground_state": {"method": "r²SCAN+rVV10", "program": "dft", "energy_above_hull_meV_per_atom": 333, "magnetic_order": "none"}, "notes_on_the_results": {"notes": ["Without the coupling, neither edge is a threefold level that lies clear of the other bands, so no split-off energy is given.", "The remaining notes are on the crystal's structure and ground state.", "Its volume ends 10% smaller than in the measured structure from which it began. The calculation leaves out thermal and zero-point expansion."]}, "run_times": {"this_property": ["r²SCAN single point, 2 runs (52 atoms): 4 s (18 k-points) and 18 s (72 k-points) on 16 vCPUs.", "r²SCAN single point with band energies, 3 runs (52 atoms, 18 k-points): from 19 s (bands at 16 k-points) to 27 s (bands at 61 k-points) on 16 vCPUs (Intel Xeon), summing to 70 s.", "r²SCAN+SOC single point with band energies (52 atoms, 18 k-points, with a search for the band edges over many further k-points): 29 s on 16 vCPUs (Intel Xeon).", "Together these used 32 vCPU-minutes."]}}